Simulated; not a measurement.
{"formula": "LaPtSbO6", "space_group": "P312", "property": "effective masses", "method": {"name": "r²SCAN without spin–orbit coupling or phonons, as the bare bands' conductivity masses, averaged over each edge's carriers at 300 K", "program": "The DFT code and BoltzTraP2 26.3.1"}, "notes": ["A carrier's mass is the harmonic mean over directions.", "The distance to the next band is the least at one k-point, among the states within 0.1 eV of the edge.", "Spin–orbit coupling on its heavy atoms can change the masses markedly.", "Coordinates of k are in the reciprocal axes of the conventional cell.", "The remaining notes are on the crystal's structure and ground state.", "In our tests on compounds of Rh, Ir, Pd, Pt or Au with oxygen or a halogen, the gap in r²SCAN was typically 30 to 50% narrower than HSE06's, which may itself be too wide."], "caution": "Some of these results are doubtful; see the notes after them.", "structure": {"cell": {"a": 5.274, "c": 5.214}, "sites": [["La", "1a", 0, 0, 0], ["Pt", "1d", "1/3", "2/3", 0.5], ["Sb", "1f", "2/3", "1/3", 0.5], ["O", "6l", 0.3657, 0.0026, 0.2899]], "relaxed_in": "r²SCAN", "starting_structure": "a calculated one, made by putting other elements into a structure from the Materials Project or the Crystallography Open Database and relaxing it with the learned potential PET-OMat"}, "values": {"electron_mass_mₑ": 3.4, "electron_masses_by_direction_mₑ": {"in the ab plane": 2.6, "along c": 8.3}, "electron_density_of_states_mass_mₑ": 6.9, "effective_density_of_conduction_states_at_300_K_per_cm3": 4.5e+20, "conduction_bottom_at": "near k = (0.34, 0.31, 0.27)", "distance_to_the_next_conduction_band_eV": 0.21, "hole_mass_mₑ": 3.4, "hole_masses_by_direction_mₑ": {"in the ab plane": 3.6, "along c": 3.0}, "hole_density_of_states_mass_mₑ": 9.5, "effective_density_of_valence_states_at_300_K_per_cm3": 7.3e+20, "valence_top_at": "M", "distance_to_the_next_valence_band_eV": 0.07}, "ground_state": {"method": "r²SCAN", "program": "dft", "energy_above_hull_meV_per_atom": 0, "magnetic_order": "none"}, "notes_on_the_results": {"notes": ["With spin–orbit coupling the valence top is at H, so the holes' masses may differ from these."], "on_the_method": {"known_error": "We have no test on bands as narrow as its electrons' and holes', whose masses depend strongly on the functional, and whose real carriers often hop as small polarons."}}, "run_times": {"this_property": ["r²SCAN single point with band energies, 3 runs (9 atoms, 81 k-points): from 7 s (bands at 1 k-point) to 15 s (bands at 92 k-points) on 4 vCPUs (AMD EPYC), summing to 34 s.", "r²SCAN single point with band energies, 3 runs (9 atoms, 81 k-points): from 10 s (bands at 274 k-points) to 13 s (bands at 320 k-points) on 16 vCPUs (AMD EPYC), summing to 35 s.", "BoltzTraP2, band interpolation and Boltzmann transport (9 atoms, 5 bands, 391 irreducible k-points): 8 s on 4 vCPUs (AMD EPYC).", "Together these used 12 vCPU-minutes."]}}